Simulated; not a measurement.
{"formula": "Ta2CuAu", "space_group": "P4mm", "property": "orbital make-up of the electronic states", "method": {"name": "r²SCAN, with Löwdin's projections of the states", "program": "our DFT code", "known_error": "In our tests on 61 crystals, our DFT code and VASP agreed within 0.05 eV on a centre and 1 point on a share nine times in ten, but another choice of orbitals often changes a share by 10 to 60% of itself, and typically moves a centre by 0.1 eV, or by 0.3 for an early metal's d and 0.7 for a metal's p."}, "notes": ["Our DFT code projects the states on free atoms' orbitals, made orthogonal by Löwdin's method, and our own script averages over energy, so counts and shares are approximate.", "A shell's centre is the mean energy of the middle 80% of its filled states, over all its element's atoms, and its marks are the means around their 10% and 90% points. Its count includes its share of the bonds, so a formally empty shell has one too.", "Energies are from the Fermi level, and states are counted down to −12 eV, or −17 for Ta 5d. A shell may have gaps between its marks, so its centre is a mean and needn't be a level. Weight in a distant band can pull a mark far out, and the centre too.", "Densities of states are of both spins, and are converged to about 5%, except beside narrow peaks and in dips. Those at the Fermi level are averaged over about 0.1 eV, so beside a steep edge they take in its tail.", "The rest of the states lies in shells that aren't named, such as most elements' outer s, or in no orbital, as between the atoms. Most metals' empty p shells aren't projected on, so their neighbours' counts and shares take in part of that weight.", "These states are calculated without spin–orbit coupling, which would split Au 5d and Ta 5d."], "structure": {"cell": {"a": 2.84, "c": 8.042}, "sites": [["Ta", "1a", 0, 0, 0], ["Ta", "1b", 0.5, 0.5, 0.2797], ["Cu", "1a", 0, 0, 0.5107], ["Au", "1b", 0.5, 0.5, 0.7381]], "relaxed_in": "r²SCAN", "starting_structure": "a calculated one from the Alexandria database"}, "values": {"filled_shells": {"Ta 5d": {"electrons_per_atom": 4.1, "centre_eV": -2.23, "lower_mark_eV": -5.0, "upper_mark_eV": -0.4}, "Cu 3d": {"electrons_per_atom": 9.7, "centre_eV": -3.18, "lower_mark_eV": -4.5, "upper_mark_eV": -2.2}, "Au 5d": {"electrons_per_atom": 9.6, "centre_eV": -5.33, "lower_mark_eV": -6.9, "upper_mark_eV": -2.9}}, "states_at_the_fermi_level_per_eV_per_atom": 0.66, "mean_states_per_eV_per_atom_in_ranges_from_the_fermi_level": {"−1.5 to 0 eV": 0.7, "−0.3 to 0 eV": 0.77, "0 to 0.3 eV": 0.6, "0 to 1.5 eV": 0.5}, "shares_at_the_fermi_level_percent": {"Ta 5d": 70, "Cu 3d": 5, "Au 5d": 4, "the rest": 21}, "states_at_the_fermi_level_per_eV_per_atom_of_its_element": {"Ta 5d": 0.93, "Cu 3d": 0.13, "Au 5d": 0.12}}, "ground_state": {"method": "r²SCAN", "program": "our DFT code", "energy_above_hull_meV_per_atom": 82, "magnetic_order": "none"}, "notes_on_the_results": {"notes": ["Within 1.5 eV of the Fermi level the density of states, per eV and atom and averaged over about 0.1 eV, is highest (1.04) at the lower end of that range. Within 1.5 eV of the Fermi level it is lowest (0.38) at +1.05 eV.", "The remaining notes are on the crystal's structure and ground state.", "The crystal's relaxation began in space group Cmm2 with 4 atoms in the primitive cell, and ended within 0.03 Å of the higher symmetry of space group P4mm."]}, "run_times": {"this_property": ["Our DFT code, r²SCAN single point with density of states (4 atoms, 720 k-points, 4,232-point k-mesh for the density of states): 47 s on 4 vCPUs (AMD EPYC)."]}}